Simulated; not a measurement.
{"formula": "Ag2SnTe2S", "space_group": "Cmc2_1", "property": "lattice thermal conductivity", "of": {"temperature_K": 300}, "method": {"name": "the phonons' Boltzmann equation with three-phonon, four-phonon and isotope scattering, and wave-like tunnelling between branches, on forces from r²SCAN+rVV10", "program": "The DFT code, phono3py 4.13 and FourPhonon 1.3, with our own scripts for the force constants", "known_error": "In our test of r²SCAN near 300 K on 7 crystals with such strongly damped phonons, it was typically a factor of 1.4 from the measured value, and mostly too low."}, "notes": ["Te and S are ordered here on sites with like surroundings, over which a real sample may mix them at random. The conductivity is the ordered model's. Scattering by disorder is left out, so the disordered alloy's may be several times lower, above all where it mixes unlike masses.", "The conductivity is a mean over directions, for the perfect lattice as it is at 0 K, whether or not that survives to this temperature.", "The force constants were fitted to the forces in 118 randomly displaced supercells, without the long-range forces of Born charges, for which the crystal's gap in r²SCAN+rVV10 is too narrow.", "The strongest bonds set the cubic forces' share, which says little of a loosely held atom.", "The carriers' medians are weighted by the heat that each mode carries, and that of the free path needn't be the product of the other two. These medians follow whichever modes still carry the heat, so more scattering can raise them.", "Branches are counted from the lowest at each wavevector.", "The phonons' mesh has 810 wavevectors, and a listed mode's share of the heat is that of all its equivalent wavevectors together. The modes nearest Γ also stand for the longer waves that the mesh misses, so their shares, and those of the lowest frequencies, depend on the mesh. The four-phonon rates are sampled at random, so the lifetime and share of a mode that is scattered mostly that way can be far off.", "Tunnelling between branches is in the conductivity, and is left out of the shares of the heat and of the medians.", "Wavevectors q are in the reciprocal axes of the conventional cell.", "The values leave out spin–orbit coupling.", "The remaining notes are on the crystal's structure and ground state.", "r²SCAN+rVV10 puts Cu's and Ag's filled d levels too high, so such a compound's gap is typically 0.6 to 1.1 eV too narrow, and can close."], "caution": "Some of these results are doubtful; see the notes after them.", "values": {"conductivity_W_per_m_K": 0.43, "conductivity_by_axis_W_per_m_K": {"a": 0.37, "b": 0.43, "c": 0.47}, "isotopically_pure_conductivity_W_per_m_K": 0.43, "conductivity_in_100_nm_grains_W_per_m_K": 0.35, "conductivity_by_axis_within_one_100_nm_grain_W_per_m_K": {"a": 0.29, "b": 0.36, "c": 0.39}, "frequency_below_which_heat_is_carried_in_100_nm_grains_cm-1": {"50%": 22, "90%": 76}, "percent_of_heat_by_the_lowest_three_branches_in_100_nm_grains": 57, "lattice_thermal_diffusivity_mm2_per_s": 0.32, "isochoric_heat_capacity_MJ_per_m3_K": 1.35, "heat_carriers": {"median_free_path_nm": 16, "median_speed_km_per_s": 1.2, "median_lifetime_ps": 12, "percent_of_heat_capacity_that_carries_half_the_heat": 0.48}, "frequency_below_which_heat_is_carried_cm-1": {"50%": 17, "90%": 72}, "percent_of_heat_by_frequency_cm-1": {"0 to 10": 22, "10 to 20": 37, "20 to 30": 11, "30 to 40": 8, "40 to 50": 3, "50 to 60": 5, "60 to 70": 3, "70 to 80": 5, "80 to 90": 1, "over 90": 4}, "percent_of_heat_by_branch": {"1": 28, "2": 31, "3": 8, "4": 2, "5": 2, "6": 4, "7 to 36": 25}, "modes_that_carry_the_most_heat": [{"branch": 2, "at": "q = (0, 1/9, 1/9)", "equivalent_wavevectors": 4, "frequency_cm-1": 12, "speed_km_per_s": 1.6, "lifetime_ps": 50, "percent_of_heat": 3.5}, {"branch": 2, "at": "q = (1/5, 0, 0)", "equivalent_wavevectors": 2, "frequency_cm-1": 7, "speed_km_per_s": 1.3, "lifetime_ps": 110, "percent_of_heat": 3.1}, {"branch": 2, "at": "q = (1/5, 1/9, 1/9)", "equivalent_wavevectors": 8, "frequency_cm-1": 14, "speed_km_per_s": 1.4, "lifetime_ps": 30, "percent_of_heat": 3.1}, {"branch": 2, "at": "q = (0, 0, 1/9)", "equivalent_wavevectors": 2, "frequency_cm-1": 7, "speed_km_per_s": 1.4, "lifetime_ps": 89, "percent_of_heat": 2.8}, {"branch": 1, "at": "q = (1/5, 0, 0)", "equivalent_wavevectors": 2, "frequency_cm-1": 7, "speed_km_per_s": 1.3, "lifetime_ps": 99, "percent_of_heat": 2.7}, {"branch": 1, "at": "q = (0, 1/9, 1/9)", "equivalent_wavevectors": 4, "frequency_cm-1": 10, "speed_km_per_s": 1.3, "lifetime_ps": 53, "percent_of_heat": 2.7}, {"branch": 2, "at": "q = (0, 1/9, 0)", "equivalent_wavevectors": 2, "frequency_cm-1": 7, "speed_km_per_s": 1.3, "lifetime_ps": 88, "percent_of_heat": 2.5}, {"branch": 1, "at": "q = (0, 1/9, 0)", "equivalent_wavevectors": 2, "frequency_cm-1": 6, "speed_km_per_s": 1.2, "lifetime_ps": 110, "percent_of_heat": 2.5}], "heat_capacity_weighted_anharmonic_linewidth_percent_of_frequency": 7.7, "that_linewidth_without_four_phonon_scattering_percent": 4.8, "cubic_forces_at_classical_thermal_displacements_percent_of_harmonic": 25, "four_phonon_percent_of_heat_carrying_phonons_scattering": 34, "tunnelling_percent_of_conductivity": 23}, "structure": {"cell": {"a": 13.343, "b": 7.507, "c": 7.085}, "sites": [["Ag", "8b", 0.1448, 0.1743, 0], ["Sn", "4a", 0, 0.3425, 0.4975], ["Te", "8b", 0.1694, 0.1762, 0.6142], ["S", "4a", 0, 0.3503, 0.1368]], "relaxed_in": "r²SCAN+rVV10", "starting_structure": "a calculated one from the Alexandria database"}, "ground_state": {"method": "r²SCAN+rVV10", "program": "dft", "energy_above_hull_meV_per_atom": 72, "magnetic_order": "none"}, "notes_on_the_results": {"notes": ["The conductivity would be 67% higher without four-phonon scattering, and unchanged in the relaxation-time approximation.", "Our own correction for the longest sound waves, which phono3py's mesh samples poorly, gives 12% of the conductivity.", "The grains' walls are taken to scatter every phonon. The conductivity in grains includes 0.10 W/(m K) of tunnelling, which was calculated again with the walls' scattering added to the modes' widths. The values by axis within one grain include tunnelling.", "Tunnelling isn't calculated again for the mean values without four-phonon scattering and with one isotope of each element, but is held at 0.10 W/(m K).", "By the fitted force constants, the lowest optical mode at Γ is 22 cm⁻¹, moving the atoms mostly along a, with 61% of its kinetic energy on Ag and 31% on Te; and the lowest mode of the waves that double the cell, at q = (1/2, 1/2, 0), is 12 cm⁻¹, with 56% of its kinetic energy on Ag and 35% on Te. Under 40 cm⁻¹ the fit can be off by tens of cm⁻¹, and can hide a weak instability. A mode can be low because its atoms are heavy, so these shares needn't show which atom is held most loosely.", "At 300 K its phonons are strongly damped. Heat then also shifts their frequencies, which is left out, and can change the value by a third or more.", "A separate calculation of its harmonic spectrum, by frozen waves, found no imaginary mode at its own wavevectors."]}, "run_times": {"this_property": ["Drawing of randomly displaced supercells: 1 s on 4 vCPUs (Intel Xeon).", "r²SCAN+rVV10 single point, 122 runs: from 20 s (36 atoms, 16 k-points) to 86 s (60 atoms, 36 k-points) on 16 vCPUs (AMD EPYC), summing to 81 min.", "phono3py and FourPhonon, phonon Boltzmann transport with three-phonon scattering and randomly sampled four-phonon processes, after a fit of force constants to given forces (12 atoms, 810 three-phonon q-points): 6.3 min on 16 vCPUs (AMD EPYC).", "Together these used 23 vCPU-hours."]}}